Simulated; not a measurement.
{"material": "amorphous Hf₅₁Mg₂₆Lu₂₃ oxide", "family": "amorphous high-κ oxides", "design": {"base": "Hf", "second": "Lu", "second_percent": 23, "third": "Mg", "third_percent": 26, "fourth": null, "fourth_percent": 0, "nitrogen": 0}, "nominal_atomic_percent": {"Hf": 19.43, "Lu": 8.76, "Mg": 9.9, "O": 61.9}, "method": "One cell of this glass, which learned potentials quenched from the melt and DFT then relaxed. One cell's values scatter about the glass's. Springs kept the hot anions from pairing. So fast a quench leaves more disorder than a real glass has, and the composition may really crystallise or unmix. VASP then calculated the cells in r²SCAN+rVV10 at one k-point, without spin. A cell counts as relaxed if no force is over 0.15 eV/Å. A learned potential proposes how the ions follow a strain or a field, and directions in which it slides are pinned. That can leave one cell's modulus a fifth too high. The moduli are Voigt's averages, an upper bound. Neighbours are counted within 1.32 times the cation's usual distance to its three nearest anions, and their means are over the cations. The mean bond length averages each kind of bond's median. The formation energy is from the elements' crystals and molecules, whose runs had their own cutoff and k-meshes, with no correction. The electrons' responses are plain r²SCAN's. The spectrum is of independent electrons on a finer mesh, with the empty bands raised by HSE06's shift. Tauc's line is fitted where α is 30,000 to 200,000 per cm, and no gap is given where it ends well below the cells' lowest transitions. The index is at 633 nm, from ε∞ in a finite field, with that spectrum's dispersion.", "check_against_measurements": {"summary": "Against measurements on dense films and bulk glasses of oxides and oxynitrides, this method's mean error, and its root-mean-square error in a change, were: density 1% low and 5% (45 cases); Young's modulus 18% low and 21% (29 cases); index 1% high and 3% (34 cases); dielectric constant κ 3% low and 37% (76 cases); Tauc gap 13% low and 23% (31 cases, and 1 with no value). Over amorphous materials of all sorts, they were 1% high and 2% for 50 bond lengths, and 1% high and 13% for 53 coordination numbers. No formation energy or thermal conductivity was compared.", "properties": {"density": {"bar": "met", "least_change_taken_as_resolved": "12%"}, "Young's modulus": {"bar": "missed, with an error in a change of 21% (23% among films), against a bar of 11% and 64% for predicting no change", "least_change_taken_as_resolved": "26%"}, "refractive index": {"bar": "missed, with an error in a change of 4.1% among films, against a bar of 3.5% and 19% for predicting no change", "least_change_taken_as_resolved": "7%"}, "dielectric constant κ": {"bar": "missed, with an error in a change of 37% (45% among films), against a bar of 15% and 90% for predicting no change", "least_change_taken_as_resolved": "57%"}, "Tauc gap": {"bar": "missed, with an error in a change of 23%, against a bar of 9% and 39% for predicting no change", "least_change_taken_as_resolved": "26%"}, "mean bond length": {"bar": "missed, with an error in a change of 2.7% among films, against a bar of 2% and 22% for predicting no change", "least_change_taken_as_resolved": "4%"}, "mean coordination number": {"bar": "missed, with an error in a change of 13% (15% among films), against a bar of 10% and 69% for predicting no change", "least_change_taken_as_resolved": "17%"}}}, "atoms_in_the_cell": {"Hf": 19, "Lu": 10, "Mg": 10, "O": 63}, "density_g_per_cm3": 8.226, "youngs_modulus_gpa": 132.18, "mean_coordination": 5.846, "mean_bond_length_angstrom": 2.114, "formation_energy_ev_per_atom": -3.576, "static_dielectric_constant": 15.86, "refractive_index": 1.974, "tauc_gap_ev": 5.564, "bulk_modulus_gpa": 99.719, "shear_modulus_gpa": 51.67, "electronic_dielectric_constant": 3.794, "hse06_gap_between_levels_at_gamma_ev": 5.457, "failures": [], "structure_from_the_learned_potential": {"cubic_cell_side_angstrom": 10.973, "positions_angstrom": {"Hf": [[2.995, 10.288, 10.312], [3.312, 4.437, 8.321], [8.398, 4.799, 3.341], [8.249, 6.121, 6.738], [10.106, 8.051, 4.969], [2.067, 7.178, 2.983], [3.912, 7.219, 5.783], [7.025, 7.697, 3.78], [10.889, 10.67, 10.672], [5.812, 10.493, 1.096], [1.363, 2.873, 0.015], [7.833, 0.119, 9.444], [6.186, 2.398, 2.681], [3.549, 10.093, 7.278], [10.062, 7.979, 1.772], [1.205, 1.743, 2.873], [8.814, 2.546, 5.818], [5.764, 4.188, 5.586], [4.242, 9.988, 3.953]], "Lu": [[8.935, 10.953, 3.04], [1.488, 7.109, 10.239], [7.006, 3.732, 8.666], [4.669, 7.476, 9.226], [3.497, 4.303, 3.028], [10.47, 4.747, 8.946], [0.793, 4.83, 5.259], [9.044, 2.815, 0.357], [0.983, 1.857, 7.963], [3.364, 1.853, 5.428]], "Mg": [[1.212, 10.392, 4.965], [6.942, 8.772, 7.105], [7.581, 6.062, 0.373], [9.604, 10.549, 7.141], [6.597, 0.708, 6.152], [4.686, 1.904, 9.816], [4.574, 4.978, 0.211], [0.275, 5.069, 1.731], [9.311, 7.956, 9.368], [4.853, 7.579, 1.402]], "O": [[2.587, 0.404, 3.804], [6.94, 2.575, 6.738], [4.782, 0.129, 5.798], [0.82, 4.84, 10.774], [7.388, 5.792, 4.87], [6.896, 9.842, 10.515], [0.483, 8.443, 3.519], [4.985, 3.886, 9.458], [4.371, 8.938, 0.035], [10.208, 6.333, 5.939], [8.786, 8.725, 3.367], [7.165, 6.278, 2.384], [10.758, 2.695, 9.667], [4.774, 2.889, 4.183], [9.206, 0.868, 10.666], [4.168, 3.438, 6.741], [7.865, 7.407, 8.198], [5.035, 8.587, 7.338], [9.023, 7.382, 0.238], [5.769, 6.505, 10.838], [2.09, 0.535, 6.604], [8.964, 4.275, 7.35], [10.721, 3.11, 1.683], [1.313, 4.133, 7.456], [1.313, 9.198, 10.933], [10.844, 6.822, 8.975], [4.295, 0.61, 0.341], [2.871, 8.826, 8.79], [9.827, 6.135, 2.851], [10.728, 9.527, 6.01], [8.131, 0.841, 4.886], [8.458, 4.538, 10.139], [8.103, 8.068, 5.656], [6.098, 8.899, 2.332], [4.609, 5.597, 4.724], [1.814, 2.972, 4.473], [0.832, 7.017, 1.332], [3.774, 6.226, 7.462], [3.41, 8.659, 2.731], [5.1, 3.603, 1.598], [2.117, 6.714, 5.058], [5.239, 0.462, 2.968], [2.645, 2.76, 9.444], [10.041, 1.498, 6.999], [6.784, 1.803, 9.639], [7.204, 3.322, 4.298], [5.4, 8.347, 4.765], [7.351, 0.878, 1.734], [6.437, 5.247, 7.202], [7.587, 10.579, 7.451], [3.609, 6.127, 1.874], [1.48, 5.211, 3.227], [2.956, 9.157, 5.489], [2.438, 3.027, 1.704], [9.816, 3.836, 4.627], [9.968, 9.927, 1.38], [3.232, 5.903, 9.882], [4.113, 0.293, 8.756], [1.347, 0.307, 9.35], [10.806, 0.622, 3.763], [1.069, 0.954, 0.916], [7.814, 3.603, 1.871], [9.662, 9.894, 9.073]]}}, "structure_relaxed_by_dft": {"cubic_cell_side_angstrom": 10.887, "positions_angstrom": {"Hf": [[3.042, 10.449, 10.517], [3.193, 4.346, 8.204], [8.427, 4.981, 3.432], [8.268, 6.26, 6.805], [10.307, 7.9, 4.797], [2.092, 7.039, 2.918], [3.768, 7.3, 5.641], [7.145, 7.817, 3.873], [10.663, 10.622, 10.319], [5.784, 10.55, 1.18], [1.41, 2.791, 10.882], [7.576, 10.871, 9.216], [6.285, 2.524, 2.716], [3.085, 9.914, 7.544], [10.177, 8.138, 1.531], [1.374, 1.629, 2.813], [8.746, 2.623, 5.766], [5.75, 4.322, 5.569], [4.414, 9.944, 4.022]], "Lu": [[8.978, 0.05, 3.052], [1.318, 6.942, 9.964], [6.909, 3.723, 8.577], [4.637, 7.173, 9.023], [3.545, 4.242, 2.988], [10.274, 4.475, 8.857], [0.816, 4.763, 5.235], [8.9, 2.611, 0.443], [0.92, 1.709, 7.825], [3.457, 1.822, 5.398]], "Mg": [[1.299, 10.276, 4.839], [6.588, 8.731, 6.861], [7.486, 5.913, 0.529], [9.351, 10.343, 6.824], [6.512, 0.811, 6.038], [4.673, 1.917, 9.591], [4.488, 4.972, 0.222], [0.265, 5.021, 1.693], [9.186, 7.925, 9.383], [4.948, 7.507, 1.607]], "O": [[2.727, 0.283, 3.658], [6.822, 2.653, 6.628], [4.768, 0.132, 5.72], [0.718, 4.687, 10.635], [7.341, 5.898, 4.971], [6.666, 9.73, 10.474], [0.676, 8.536, 3.274], [4.896, 3.899, 9.368], [4.117, 9.264, 0.866], [10.118, 6.194, 5.821], [8.908, 8.75, 3.296], [7.056, 6.383, 2.502], [10.716, 2.309, 9.656], [4.856, 2.932, 4.183], [8.931, 0.745, 10.417], [4.156, 3.435, 6.685], [7.613, 7.545, 8.174], [4.67, 8.527, 7.368], [8.859, 7.278, 0.349], [5.697, 6.522, 10.819], [2.084, 0.572, 6.484], [8.823, 4.245, 7.235], [10.783, 2.774, 1.598], [1.218, 3.95, 7.376], [0.167, 8.683, 10.528], [10.447, 6.545, 8.708], [4.424, 0.878, 0.338], [2.882, 8.594, 9.302], [9.899, 6.266, 2.894], [10.773, 9.417, 5.893], [8.053, 0.932, 4.81], [8.395, 4.339, 10.059], [8.313, 8.115, 5.663], [6.091, 9.053, 2.607], [4.449, 5.591, 4.669], [1.913, 2.872, 4.332], [0.956, 6.907, 1.21], [3.495, 6.148, 7.281], [3.722, 8.091, 3.421], [5.211, 3.688, 1.594], [1.802, 6.795, 5.023], [5.35, 0.611, 3.005], [2.613, 2.573, 9.271], [9.884, 1.439, 6.901], [6.656, 1.745, 9.379], [7.239, 3.491, 4.294], [5.629, 8.385, 5.092], [7.493, 1.145, 1.704], [6.332, 5.379, 7.24], [7.353, 10.466, 7.229], [3.599, 6.046, 1.773], [1.516, 5.103, 3.172], [2.892, 9.18, 5.588], [2.554, 2.912, 1.611], [9.83, 3.8, 4.524], [10.002, 10.166, 1.334], [3.126, 5.724, 9.764], [4.101, 0.162, 8.787], [1.437, 10.733, 8.971], [10.865, 0.638, 3.786], [1.486, 0.635, 0.605], [7.938, 3.894, 1.864], [9.425, 9.849, 8.774]]}}, "run_times": ["melt and quench on the learned potential PET-MAD-S 1.6 (with VASP's single points, to correct its pressure), 6 runs (97 to 102 atoms): 7,687 to 12,586 s each on 4 vCPUs (AMD EPYC).", "r²SCAN+rVV10 relaxation in VASP, 6 runs (97 to 102 atoms): 1,130 to 5,056 s each on 16 vCPUs (AMD EPYC).", "r²SCAN response to a field in VASP, 4 runs (97 to 102 atoms): 2,420 to 4,244 s each on 16 vCPUs (AMD EPYC).", "r²SCAN+rVV10 force constants in VASP, 4 runs (97 to 102 atoms): 1,100 to 1,847 s each on 16 vCPUs (AMD EPYC).", "r²SCAN+rVV10 elastic constants in VASP, 5 runs (97 to 102 atoms): 1,272 to 3,055 s each on 16 vCPUs (AMD EPYC, Intel Xeon).", "HSE06 levels in VASP, 4 runs (97 to 102 atoms): 384 to 939 s each on 16 vCPUs (AMD EPYC).", "r²SCAN optical spectrum in VASP, 4 runs (97 to 102 atoms): 591 to 1,731 s each on 16 vCPUs (AMD EPYC, Intel Xeon).", "r²SCAN+rVV10 elastic constants in VASP, with no result: 2,591 s on 16 vCPUs (AMD EPYC)."]}